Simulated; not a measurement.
{"formula": "Ba6SbI3Br2", "space_group": "C2/m", "property": "electric field gradients and quadrupole couplings", "method": {"name": "r²SCAN+rVV10", "program": "dft", "known_error": "In our tests on 74 crystals, 83 quadrupole couplings of various elements lay typically 10% from the measured ones, and within 25% four times in five, though small ones can be far off."}, "notes": ["The gradients are for atoms at rest. Vzz is the tensor's principal value of largest size. A coupling is the size of eQVzz/h, for the isotope's tabulated quadrupole moment Q (Stone, IAEA, INDC(NDS)-0833, 2021). A site's number counts its element's sites in the structure's order.", "Spin–orbit coupling is left out, which can move the gradients at and beside Sb and I. In our tests it moved some heavy elements' by next to nothing, and Bi's in Bi₂Se₃ by over half.", "At Ba1, Ba2, Sb, I1 and I2, a coarser mesh of k-points may change the gradient by up to a quarter, or by 0.04 × 10²¹ V/m² where it is small."], "caution": "Some of these results are doubtful; see the notes after them.", "structure": {"cell": {"a": 8.25, "b": 14.377, "c": 8.567, "beta": 109.03}, "sites": [["Ba", "4i", 0.2572, 0, 0.7692], ["Ba", "8j", 0.2444, 0.1668, 0.2312], ["Sb", "2a", 0, 0, 0], ["I", "2d", 0, 0.5, 0.5], ["I", "4h", 0, 0.165, 0.5], ["Br", "4g", 0, 0.3329, 0]], "relaxed_in": "r²SCAN+rVV10", "starting_structure": "a calculated one from the Alexandria database"}, "values": {"sites": {"Ba1": {"Vzz_1e21_V_per_m2": -7.66, "asymmetry": 0.05, "isotope": "137Ba", "quadrupole_coupling_size_MHz": 43.7, "highest_NQR_line_MHz": 21.9}, "Ba2": {"Vzz_1e21_V_per_m2": -7.49, "asymmetry": 0.09, "isotope": "137Ba", "quadrupole_coupling_size_MHz": 42.8, "highest_NQR_line_MHz": 21.4}, "Sb": {"Vzz_1e21_V_per_m2": -0.31, "asymmetry": 0.28, "isotope": "121Sb", "quadrupole_coupling_size_MHz": 4.06, "highest_NQR_line_MHz": 1.2}, "I1": {"Vzz_1e21_V_per_m2": -3.0, "asymmetry": 0.37, "isotope": "127I", "quadrupole_coupling_size_MHz": 50.0, "highest_NQR_line_MHz": 14.6}, "I2": {"Vzz_1e21_V_per_m2": -1.31, "asymmetry": 0.78, "isotope": "127I", "quadrupole_coupling_size_MHz": 21.7, "highest_NQR_line_MHz": 5.97}, "Br": {"Vzz_1e21_V_per_m2": 1.24, "asymmetry": 0.17, "Vzz_axis": "at 52° to its shortest bond (to Ba)", "isotope": "79Br", "quadrupole_coupling_size_MHz": 9.25, "highest_NQR_line_MHz": 4.65}}}, "ground_state": {"method": "r²SCAN+rVV10", "program": "dft", "energy_above_hull_meV_per_atom": 36, "magnetic_order": "none"}, "notes_on_the_results": {"notes": ["At Br, a coarser mesh of k-points changes the gradient by 7%.", "By Löwdin's projections, Br's p orbital along the axis of Vzz holds 1.77 electrons, and the two across it 1.77 each on average. These counts move charge from anions to cations, so they compare only between sites with like neighbours, and to about 0.03 electron. In our tests an imbalance of under 0.2 electron followed the gradient poorly."]}, "run_times": {"this_property": ["r²SCAN+rVV10 single point with electric field gradients, 2 runs (12 atoms): 27 s (192 k-points) and 49 s (448 k-points) on 16 vCPUs (Intel Xeon).", "r²SCAN+rVV10 single point (12 atoms, 192 k-points): 88 s on 16 vCPUs (Intel Xeon).", "Together these used 44 vCPU-minutes."]}}